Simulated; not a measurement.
{"formula": "Cu2GeO3", "space_group": "Cc", "property": "large polarons", "method": {"name": "r²SCAN, by Fröhlich's model and Feynman's solution of it, from the band masses, the Born charges and the vibrations at Γ", "program": "dft", "known_error": "In our tests on six simple semiconductors and halides, the electrons' coupling lay within 20% of the value that follows from measurements in five (listed by Devreese, arXiv:cond-mat/0004497) and was half of it in CuCl (whose measured phonon we took from memory), and holes, edges of d or f bands and compounds of Pb, Bi or Po weren't tested."}, "notes": ["Masses are in electron masses, at the polar phonons' energy from each band edge, and α is the Fröhlich coupling. The model leaves out short-range forces, which can trap a carrier whatever its α.", "Here k is in the reciprocal vectors of the cell that is given.", "The remaining notes are on the crystal's structure and ground state.", "r²SCAN binds monovalent Cu in oxides too weakly against divalent Cu and the metal, by about 0.1 eV for each Cu atom in our test against measurement. So it makes Cu₂O unstable against CuO and Cu, though the real one is stable.", "r²SCAN puts Cu's and Ag's filled d levels too high, so such a compound's gap is typically 0.8 to 1.5 eV too narrow, and can close."], "caution": "Some of these results are doubtful; see the notes after them.", "values": {"electron_frohlich_coupling": 1.3, "electron_polaron_binding_meV": 51, "electron_polaron_mass_m_e": 0.89, "hole_frohlich_coupling": 3.79, "hole_polaron_binding_meV": 152, "hole_polaron_mass_m_e": null, "mean_longitudinal_polar_phonon_meV": 39}, "structure": {"cell": {"a": 5.486, "b": 10.647, "c": 5.364, "beta": 107.81}, "sites": [["Cu", "4a", 0, 0.1282, 0], ["Cu", "4a", 0.1721, 0.197, 0.6086], ["Ge", "4a", 0.556, 0.0827, 0.4561], ["O", "4a", 0.1832, 0.4618, 0.2957], ["O", "4a", 0.2072, 0.2769, 0.9268], ["O", "4a", 0.2228, 0.0807, 0.3657]], "relaxed_in": "r²SCAN", "starting_structure": "a calculated one from the Open Quantum Materials Database"}, "ground_state": {"method": "r²SCAN", "program": "dft", "energy_above_hull_meV_per_atom": 182, "magnetic_order": "none"}, "notes_on_the_results": {"notes": ["ε∞ is 5.85 and ε₀ is 10.6, and 1/ε∞ − 1/ε₀, as a mean over directions, is 0.0763. The longitudinal polar modes that screen most lie between 13 and 96 meV. One mean stands for them only roughly.", "Electrons, at Γ: the conductivity mass is 0.70, and α uses ⟨√m⟩² = 0.72. Summed over the polar modes, α is 1.30, and with a mean phonon of 39 meV the length √(ħ/2mω) is 11.7 Å. The polaron is bound by 51.1 meV, and its mass is 0.89.", "Holes, at the zone-boundary point k = (0.5, 0.5, −0.5): the conductivity mass is 3.9, and α uses ⟨√m⟩² = 5.4. Summed over the polar modes, α is 3.79, and with a mean phonon of 38 meV the length √(ħ/2mω) is 4.3 Å. The polaron is bound by 152 meV, and its mass is 14. With the band's anisotropy, the coupling adds to the polaron's mass, to first order, as α = 5.20 would in a round band. By direction and band, the masses run from about 2.1 to 150 or more, so one mass stands for them only roughly. So heavy a carrier, with so short a length, may really be a small polaron, which this model doesn't describe. The band is no ellipsoid, and by a rough estimate its warping could change the polaron's mass by over a fifth. So the polaron's mass counts as no value. Another valley at a point near k = (0.11, 0, −0.03), 0.13 eV further from the gap, is left out.", "Each band within 0.12 eV of an edge is calculated out to 0.4 Å⁻¹ from it, and interpolated smoothly between the calculated directions. The conductivity mass is from the carriers' mean squared speed in those bands, by Boltzmann's weights. Their kT is set to two fifths of the phonons' energy, so that a parabolic band's current would be carried at that energy.", "For the coupling and the range of masses, a band is taken as a parabola in each direction, which understates α and the polaron's mass where it flattens further out. Where it doesn't reach the phonons' energy, the parabola is fitted where it comes nearest to that, and is rough. In the coupling, a split-off band counts by its Boltzmann factor at 300 K, or is left out if it's over 0.04 eV away and flat in some direction. A polaron's mass is the conductivity mass times the factor that Feynman's whole solution gives for the ellipsoid that best fits its band.", "With so narrow a calculated gap, ε∞ and a light band's mass can be far off, and the polarons' values with them.", "The remaining notes are on the crystal's structure and ground state.", "The crystal's relaxation moved far from the starting structure.", "Another structure of this formula, one built by analogy in space group P2_12_12_1, lies 12 meV per atom below the crystal."]}, "run_times": {"this_property": ["r²SCAN DFPT Γ-point phonons, permittivity and Born charges with their ground state (12 atoms, 270 k-points, further k-points of its own for the field's response): 4.3 min on 16 vCPUs (AMD EPYC).", "r²SCAN single point with band energies, 2 runs (12 atoms, 192 k-points): 14 s (bands at 105 k-points) and 16 s (bands at 189 k-points) on 16 vCPUs (AMD EPYC).", "r²SCAN single point with band energies, 4 runs (12 atoms, 192 k-points): from 22 s (bands at 1 k-point) to 69 s (bands at 190 k-points) on 4 vCPUs, summing to 2.4 min.", "Together these used 86 vCPU-minutes."]}}